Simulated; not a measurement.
{"formula": "BaSrGeSe4", "space_group": "P2_1/m", "property": "relaxed structure and formation energy", "method": {"name": "r²SCAN+rVV10", "program": "dft", "known_error": "On compounds with a large volume per atom in our tests, it missed measured formation enthalpies by 0.06 eV per atom and volumes by 1.7% on average. Its competing phases and elements may have used any of our builds. Put on one zero, their energies agreed within 0.13 meV per atom in nine of ten, but about one magnetic run in fifty ended in another state."}, "notes": ["A learned potential took the relaxation's first steps, and DFT finished it. No distortion of lower symmetry was looked for, except any that an order of spins or orbitals brings, so the crystal may be unstable against one.", "The hull is built from a list of measured and predicted phases of these elements, in the same method. Most of those were relaxed by a learned potential and then loosely by DFT, which in a few left the potential's cell as it was.", "A label such as Se1 counts that element's sites, in the structure's order.", "Our list of phases has no other structure of this formula, so none was compared.", "The gap in r²SCAN+rVV10 is typically 20 to 30% too narrow, by our tests."], "structure": {"cell": {"a": 7.034, "b": 7.031, "c": 8.797, "beta": 108.08}, "sites": [["Ba", "2e", 0.235, 0.25, 0.4325], ["Sr", "2e", 0.2676, 0.25, 0.9435], ["Ge", "2e", 0.7165, 0.25, 0.8067], ["Se", "2e", 0.903, 0.25, 0.0779], ["Se", "2e", 0.9062, 0.25, 0.6276], ["Se", "4f", 0.496, 0.5088, 0.7519]], "relaxed_in": "r²SCAN+rVV10", "before_relaxation": {"source": "a calculated one from the Alexandria database", "space_group": "P2_1/m", "cell": {"a": 7.172, "b": 7.135, "c": 8.917, "beta": 107.85}, "sites": [["Ba", "2e", 0.2391, 0.25, 0.4341], ["Sr", "2e", 0.2655, 0.25, 0.9432], ["Ge", "2e", 0.7199, 0.25, 0.809], ["Se", "2e", 0.9058, 0.25, 0.0787], ["Se", "2e", 0.9086, 0.25, 0.6297], ["Se", "4f", 0.4996, 0.5078, 0.7542]]}}, "values": {"formation_energy_eV_per_atom": -1.563, "energy_above_hull_meV_per_atom": 0, "cohesive_energy_eV_per_atom": 4.28, "band_gap_eV": 1.94, "gap_is_direct": false, "least_direct_gap_eV": 1.96, "density_g_per_cm3": 4.93, "volume_Å3_per_atom": 29.54, "magnetic_order": "none", "dimensions_of_bonding": 3, "is_polar": false, "nearest_neighbours_Å": {"Ge–Se": 2.34, "Sr–Se": 3.13, "Ba–Se": 3.26}, "neighbours": {"Ba": "8 Se at 3.26 to 3.65 Å", "Sr": "8 Se (6 at 3.13 to 3.23 and 2 at 3.70 Å) and 2 Ge at 3.68 and 3.71 Å [1 more Se at 4.25 Å]", "Ge": "4 Se (3 at 2.34 and 1 at 2.36 Å) [GeSe₄ tetrahedron, angles 102 to 115°]", "Se1": "1 Ge at 2.34 Å, 3 Sr (1 at 3.14 and 2 at 3.70 Å) and 1 Ba at 3.26 Å", "Se2": "1 Ge at 2.36 Å, 1 Sr at 3.13 Å and 3 Ba (1 at 3.28 and 2 at 3.65 Å)", "Se3": "1 Ge at 2.34 Å, 2 Sr at 3.17 and 3.23 Å and 2 Ba at 3.32 and 3.37 Å"}, "shortest_distances_of_other_pairs_Å": {"Ba–Ge": 3.92}, "lowest_mixture_of_other_formulas": [{"formula": "Ba2GeSe4", "space_group": "P2_1/m", "share_of_atoms": 0.5, "formation_energy_eV_per_atom": -1.604, "structure_is_from": "the Materials Project"}, {"formula": "Sr2GeSe4", "space_group": "Ama2", "share_of_atoms": 0.5, "formation_energy_eV_per_atom": -1.513, "structure_is_from": "the Materials Project"}], "energy_above_that_mixture_meV_per_atom": -4}, "notes_on_the_results": {"notes": ["Through its 8 Se, Ba shares faces with 2 Sr, edges with 4 Ba, 2 Sr and 3 Ge, and corners with 2 Ba, 4 Sr and 2 Ge. Through its 8 Se, Sr shares faces with 2 Ba, edges with 2 Ba, 4 Sr and 4 Ge, and corners with 4 Ba and 2 Sr. Through its 4 Se, Ge shares edges with 3 Ba and 4 Sr, and corners with 2 Ba.", "The formation energy is relative to bcc Ba, fcc Sr (ferromagnetic in r²SCAN+rVV10, unlike the real metal; the moments lower that metal by about 8 meV per Sr atom), diamond Ge and trigonal Se.", "The relaxed crystal is itself among the listed phases, one from Alexandria.", "No moments survive from a start with parallel spins.", "The band gap is indirect, from Γ to the zone-boundary point k = (0.5, 0, 0). The least direct gap lies at Γ. Here k is in the reciprocal axes of the conventional cell."]}, "run_times": {"relaxation_and_ground_state": ["The learned potential PET-MAD, first guess at the structure, which DFT may not use (14 atoms): 9 s on 4 vCPUs (Intel Xeon).", "r²SCAN+rVV10 single point (14 atoms, 24 k-points, spin-polarised): 24 s on 4 vCPUs (AMD EPYC).", "r²SCAN+rVV10 single point (14 atoms, 96 k-points): 12 s on 16 vCPUs (AMD EPYC).", "r²SCAN+rVV10 relaxation (14 atoms, 24 k-points, 6 steps): 13 s on 16 vCPUs (AMD EPYC).", "r²SCAN+rVV10 single point with band energies, 2 runs (14 atoms, 24 k-points): 11 s (bands at 21 k-points) and 17 s (bands at 75 k-points) on 16 vCPUs (AMD EPYC).", "Together these used 16 vCPU-minutes."]}}